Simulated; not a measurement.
{"title": "H₂O breaking the last Ge–Ge back bond of (*Ge)GeCl₃, on Ge(111), with one H on each top Ge atom", "sort": "cleavage of the last back bond", "process": "chemical etching, by neutral molecules or atoms in a vacuum, with no ions, light or solvent", "equation": "(*Ge)GeCl₃ + H₂O(g) → *GeH + GeCl₃(OH)(g)", "notation": "A star marks an atom that is bound to the rest of the solid, a dot a dangling bond, and (g) one molecule or atom in the gas.", "surface": "Ge(111), with one H on each top Ge atom. In place of one H, a further Ge atom with Cl, Cl and Cl was bound to the surface.", "molecules": ["H₂O, water"], "series": [{"series": "A molecule breaks one of a surface atom's bonds (the proton's relay: none; the surface: Ge(111), with one H on each top Ge atom; the site: 1; the bond: to *Ge (a back bond); the atom's end groups: Cl₃; the atom's bonds to the solid: 1; the added atom: Ge)", "what_changes": "the etchant", "here": "H₂O"}, {"series": "A molecule breaks one of a surface atom's bonds (the etchant: H₂O; the proton's relay: none; the surface: Ge(111), with one H on each top Ge atom; the site: 1; the bond: to *Ge (a back bond); the atom's bonds to the solid: 1; the added atom: Ge)", "what_changes": "the atom's end groups", "here": "Cl₃"}], "method": {"slab": "The slab was cut from the bulk crystal, with 3 bilayers and an H-capped back. The lowest bilayer and its H are held. For this record DFT relaxed all but the 27 held atoms of the slab's 75 (Ge₅₅H₁₇Cl₃), in a periodic cell of 12.00 by 12.00 Å at 120° (1.25 nm²) that is 27.5 Å high. The cell's sides and the held atoms' places were set beforehand, with our DFT code, another plane-wave PAW code.", "dft": "Plane-wave PAW DFT in VASP 6.6.1, with a cutoff of 500 eV, a 2×2 mesh of k-points shifted from Γ by 0.5 and 0.5 of a step, Gaussian smearing of 0.01 eV and a dipole correction. Each gas is one molecule in a box, at the same cutoff. The PAW datasets are VASP's Cl_h, Ge_GW, Ge_d, H_GW and O_GW_new, whose projectors are applied in real space on slabs. Of an element's two, the one with the d shell as valence is for its atoms in the bonds that the search named, those that leave, those bound to N, O or F before the step, and a gas's. Structures were converged on r²SCAN+rVV10's own forces, to 0.045 eV/Å unless a doubt says otherwise, by our optimiser, in which a learned potential only chooses the next point. Each energy is then a single point from a fresh start, with its total moment held at a whole number. Where a closed shell on a slab had orbitals that polarise easily, or a narrow gap, a start with opposed moments was tried too, and a triplet if that won, if the gap was narrow or, in r²SCAN+rVV10, if one atom had filled and empty levels close together. A molecule with a small gap was tried at other total moments. Other methods began from r²SCAN+rVV10's moments, and on a slab kept an open shell's total. The lowest state is given, and that search can miss a lower one. The values in HSE06-D3(BJ), rev-vdW-DF2 and RPBE are such single points on r²SCAN+rVV10's structures, and not those methods' own minima or saddles. RPBE has no dispersion term, so can put a state that dispersion binds, as it does a large adsorbed molecule, far too high. Short launches in RPBE start each run, seed its spins, and print the charges of r²SCAN+rVV10's orbitals, which they then hold still. Their energies and forces, of which VASP can warn, aren't used. HSE06's exact exchange is on VASP's coarser grid (PRECFOCK = Fast), which by an estimate puts about 1% of such cases off by 0.02 to 0.05 eV, or over 10% of a small value.", "search": "Paths were searched with the potential PET-MAD (PET-MAD-S 1.6, learned from r²SCAN without spin), with D3(BJ) added. From 1 choice of reacting atoms it relaxed 112 poses with the bonds half made, tried to climb from 16 of them to saddles, and drove the bonds from 10 other starts, and found 15 paths, repeats included. 8 of the lowest paths were then tried in DFT. The record gives one that runs downhill from the gas if there is one, and otherwise the lowest, preferring those without side reactions. Each saddle has a negative curvature in DFT, and was followed down on both sides. A lower path, or another reaction altogether, may exist. Any barrier between the gas and the path's start wasn't searched for in DFT. Beside those counts, a second search from 38 new starts, with another learned potential, offered DFT two further paths. The path that is given came from it. The lowest product was also sought by a second search, from new starts.", "clusters": "A value “on a cluster” is the slab's in HSE06-D3(BJ), plus the named method's less HSE06-D3(BJ)'s on H11Cl3Ge5O, which is cut from each structure around the reacting atoms, with H on its 9 cut bonds. A gas is its own cluster. Those runs are PySCF's, all-electron and scalar-relativistic (X2C), with density fitting and no counterpoise correction. The functionals are in x2c-TZVPPall with added diffuse functions, and the VV10 and rVV10 terms are evaluated on densities that were converged without them. Whatever the cluster leaves out, such as most of a molecule's binding by dispersion, stays the hybrid's. As a test of the cut, the change from r²SCAN+rVV10 to HSE06-D3(BJ) in the barrier differs by 0.05 eV between cluster and slab, or 2% of that value. In six steps of deposition, ωB97M-V's values on a cluster lay a mean 0.07 eV (6%) from its values on the whole slab in our DFT code, mostly binding more, and 0.19 eV (25%) for one adsorption.", "zero_point_terms": "They are harmonic, from the vibrations of 11 atoms at and around the reacting bonds, with all the others held. DFT's are from central differences of 0.03 Å, which soften the turning of an X–H, so that a free H₂'s or HF's reads up to about 200i cm⁻¹. "}, "known_errors": ["Where 17 saddles from the same search were set against experiments, mostly for small molecules on silicon and metals, r²SCAN+rVV10's energy from the gas was off by 0.38 eV on average (70% of their mean size), and too low in 16. Against seven measured activation energies of eliminations from silanes, halodisilanes and germanes in the gas, r²SCAN+rVV10 with zero-point terms was off by 0.18 eV on average (8%), and missed our mark on the changes between like reactions (0.28 eV off, or about 100% of their mean size). On those molecules ωB97M-V (7%) and CCSD(T) (5%) met our marks. The highest step of one atom's removal didn't predict the measured activation energies of eight whole etches of Si and SiO₂, and missed our mark. Three of those, all by halogens or their atoms, had a stage for which no path to a stable product was found, and the other five were off by 0.8 eV on average (about 80%). These checks, and any counts of repeated searches, are from calculations in our DFT code, another code. The quickest 26 of 28 steps that were searched afresh in both codes had the same sort of outcome, though in one a search found only a part of the path. Their r²SCAN+rVV10 barriers and other energies differed by a mean 0.018 eV (under 2%), and by at most 0.05 eV but for two reaction energies (0.13 and 0.28 eV), whose searches probably found different products. The other 2 weren't compared.", "In a random 44 steps with a whole barrier, a harder search from another seed moved that by a mean 0.04 eV (3%), and lowered no highest saddle by over 0.05 eV, but in two it found only a barrier 0.3 or 0.5 eV (5 or 48%) higher. Of eight with a partial or stray path, it lowered one by 1.05 eV (75% of those barriers' mean). Of 11 with no barrier, it gave a saddle in one. ", "Energies are electronic ones, extrapolated to no smearing, with no zero-point, thermal or entropy terms and no spin–orbit coupling. They hold for this slab and coverage, and the slab's size wasn't varied for this case."], "reacting_bonds": {"mechanism_searched": "The reacting Ge atom gains OH, and the Ge atom from which it parts gains H.", "site_and_mechanism": "directly", "bonds_to_form": ["Ge72–O76", "Ge46–H77"], "bonds_to_break": ["O76–H77", "Ge72–Ge46"]}, "outcome": "One saddle was found on the path.", "values": [{"quantity": "barrier", "definition": "The energy of the saddle less that of the adsorbed complex. The path itself starts 0.03 eV above the latter, and no barrier between those two was calculated.", "eV": {"r²SCAN+rVV10": 2.28, "HSE06-D3(BJ)": 2.47, "rev-vdW-DF2": 2.14, "RPBE": 2.04, "ωB97M-V on a cluster": 2.57}, "agreement": "The slab's 3 methods with dispersion span 0.33 eV, or 14% of r²SCAN+rVV10's value.", "zero_point_term_to_add_eV": {"r²SCAN+rVV10": -0.1}}, {"quantity": "saddle's energy from the gas", "definition": "The energy of the saddle less that of the reactants apart. It's negative where the saddle lies below the gas's level.", "eV": {"r²SCAN+rVV10": 2.0, "HSE06-D3(BJ)": 2.23, "rev-vdW-DF2": 1.89, "RPBE": 2.07, "ωB97M-V on a cluster": 2.34}, "agreement": "The slab's 3 methods with dispersion agree on the sign, and span 0.34 eV, or 17% of r²SCAN+rVV10's value. RPBE, without dispersion, has the same sign as r²SCAN+rVV10.", "zero_point_term_to_add_eV": {"r²SCAN+rVV10": -0.06}}, {"quantity": "reverse barrier", "definition": "The energy of the saddle less that of the path's end.", "eV": {"r²SCAN+rVV10": 1.61, "HSE06-D3(BJ)": 1.65, "rev-vdW-DF2": 1.38, "RPBE": 1.64, "ωB97M-V on a cluster": 1.91}, "agreement": "The slab's 3 methods with dispersion span 0.27 eV, or 17% of r²SCAN+rVV10's value.", "zero_point_term_to_add_eV": {"r²SCAN+rVV10": -0.04}}, {"quantity": "largest rise", "definition": "Each method's own largest rise from one state to a later one, between the reactants and the products, among the states that it calculated. In r²SCAN+rVV10 it's from the adsorbed complex to the saddle.", "eV": {"r²SCAN+rVV10": 2.28, "HSE06-D3(BJ)": 2.47, "rev-vdW-DF2": 2.14, "RPBE": 2.07, "ωB97M-V on a cluster": 2.57}, "agreement": "The slab's 3 methods with dispersion span 0.33 eV, or 14% of r²SCAN+rVV10's value.", "zero_point_term_to_add_eV": {"r²SCAN+rVV10": -0.1}}, {"quantity": "adsorption energy", "definition": "The energy of the adsorbed complex less that of the reactants apart. It's negative where the gas binds, before it reacts. Only places near the reacting sites were searched.", "eV": {"r²SCAN+rVV10": -0.28, "HSE06-D3(BJ)": -0.24, "rev-vdW-DF2": -0.24, "RPBE": 0.03, "ωB97M-V on a cluster": -0.23}, "agreement": "The slab's 3 methods with dispersion agree on the sign, and span 0.04 eV, or 14% of r²SCAN+rVV10's value.", "zero_point_term_to_add_eV": {"r²SCAN+rVV10": 0.05}}, {"quantity": "reaction energy", "definition": "The energy of the products apart less that of the reactants apart. It's negative where the step releases energy. The surface after was relaxed from this path's end, and may not be in its lowest form.", "eV": {"r²SCAN+rVV10": 0.71, "HSE06-D3(BJ)": 1.02, "rev-vdW-DF2": 0.84, "RPBE": 0.25, "ωB97M-V on a cluster": 0.84}, "agreement": "The slab's 3 methods with dispersion agree on the sign, and span 0.31 eV, or 44% of r²SCAN+rVV10's value. RPBE, without dispersion, has the same sign as r²SCAN+rVV10.", "zero_point_term_to_add_eV": {"r²SCAN+rVV10": -0.03}}, {"quantity": "reaction energy before anything leaves", "definition": "The energy of the path's end less that of the reactants apart.", "eV": {"r²SCAN+rVV10": 0.39, "HSE06-D3(BJ)": 0.58, "rev-vdW-DF2": 0.51, "RPBE": 0.43, "ωB97M-V on a cluster": 0.43}, "agreement": "The slab's 3 methods with dispersion agree on the sign, and span 0.19 eV, or 49% of r²SCAN+rVV10's value. RPBE, without dispersion, has the same sign as r²SCAN+rVV10.", "zero_point_term_to_add_eV": {"r²SCAN+rVV10": -0.01}}, {"quantity": "desorption energy of what leaves", "definition": "The energy of the products apart less that of the path's end. It includes the surface's relaxation afterwards, and no barrier to it was searched for.", "eV": {"r²SCAN+rVV10": 0.33, "HSE06-D3(BJ)": 0.44, "rev-vdW-DF2": 0.33, "RPBE": -0.18, "ωB97M-V on a cluster": 0.41}, "agreement": "The slab's 3 methods with dispersion agree on the sign, and span 0.11 eV, or 33% of r²SCAN+rVV10's value. RPBE, without dispersion, has the opposite sign to r²SCAN+rVV10.", "zero_point_term_to_add_eV": {"r²SCAN+rVV10": -0.02}}], "rate_constants": {"about": "log₁₀ of rates in s⁻¹ over one saddle at one site, by harmonic transition-state theory. Each takes its method's energies, and r²SCAN+rVV10's quantum vibrations of the atoms that the zero-point terms cover, with those under 50 cm⁻¹ raised to that. The spread is that of the methods with dispersion. It isn't the whole error, since tunnelling, other paths, anharmonic motion and the other atoms' entropy are left out. None is given where a barrier is too low for the theory, or from a molecule that the method binds by under 3kT. They haven't been checked against measurements, and aren't rates of growth or etching.", "tables": [{"of": "From the gas over the saddle. It's for a free site and an ideal gas at 1 Torr, and holds while adsorbed molecules mostly desorb again. None is given where they would mostly fill the site.", "rates": [{"celsius": 25, "log10_per_second": {"r²SCAN+rVV10": -30.4, "HSE06-D3(BJ)": -34.3, "rev-vdW-DF2": -28.6, "RPBE": -31.6, "ωB97M-V on a cluster": -36.1}, "spread_in_decades": 7.5}, {"celsius": 250, "log10_per_second": {"r²SCAN+rVV10": -16.4, "HSE06-D3(BJ)": -18.6, "rev-vdW-DF2": -15.3, "RPBE": -17.1, "ωB97M-V on a cluster": -19.6}, "spread_in_decades": 4.3}, {"celsius": 600, "log10_per_second": {"r²SCAN+rVV10": -8.8, "HSE06-D3(BJ)": -10.1, "rev-vdW-DF2": -8.1, "RPBE": -9.2, "ωB97M-V on a cluster": -10.7}, "spread_in_decades": 2.6}]}, {"of": "From the adsorbed complex over the saddle. The molecule can desorb instead, so this doesn't rank gases by how readily they react.", "rates": [{"celsius": 25, "log10_per_second": {"r²SCAN+rVV10": -25.5, "HSE06-D3(BJ)": -28.8, "rev-vdW-DF2": -23.1, "RPBE": null, "ωB97M-V on a cluster": -30.5}, "spread_in_decades": 7.4}, {"celsius": 250, "log10_per_second": {"r²SCAN+rVV10": -9.9, "HSE06-D3(BJ)": -11.8, "rev-vdW-DF2": -8.6, "RPBE": null, "ωB97M-V on a cluster": -12.8}, "spread_in_decades": 4.2}, {"celsius": 600, "log10_per_second": {"r²SCAN+rVV10": -1.7, "HSE06-D3(BJ)": null, "rev-vdW-DF2": null, "RPBE": null, "ωB97M-V on a cluster": null}}]}, {"of": "Backwards from the path's end over the saddle. The molecule can desorb instead, so this doesn't rank gases by how readily they react.", "rates": [{"celsius": 25, "log10_per_second": {"r²SCAN+rVV10": -14.0, "HSE06-D3(BJ)": -14.6, "rev-vdW-DF2": -10.0, "RPBE": null, "ωB97M-V on a cluster": -18.9}, "spread_in_decades": 8.9}, {"celsius": 250, "log10_per_second": {"r²SCAN+rVV10": -2.4, "HSE06-D3(BJ)": -2.8, "rev-vdW-DF2": -0.2, "RPBE": null, "ωB97M-V on a cluster": -5.2}, "spread_in_decades": 5.0}, {"celsius": 600, "log10_per_second": {"r²SCAN+rVV10": 3.7, "HSE06-D3(BJ)": 3.5, "rev-vdW-DF2": 5.1, "RPBE": null, "ωB97M-V on a cluster": 2.0}, "spread_in_decades": 3.1}]}]}, "notes": ["A separate search over sites and conformers found no product of this equation alone that lies more than 0.05 eV below this path's."], "states": {"about": "All of these are r²SCAN+rVV10's, unless a key names another method. An atom's number is its place in the cell, and a bonded neighbour is any atom within about 1.3 times the sum of the covalent radii, which at a saddle can be a mere contact. Energies count from the surface before the step, with any arriving gas far away. An imaginary wavenumber is from DFT's curvature along a direction that the optimiser's model gave, so its size is roughly a lower limit. Stiff vibrations are the harmonic ones above 1300 cm⁻¹, of the atoms around the reacting bonds alone. A slab's gap and edges are those of the whole thin slab at its k-points, surface states and underside included, so they aren't the material's own. Those points omit Γ, so they can overstate even the slab's gap, and serve only to compare states. Where a molecule has no bound empty level, its LUMO is a state of its box. The dipole is the whole cell's, and is positive where its positive end is on top. Bader's charges are left out where their basins were doubtful, and on a slab with covalent bonds between like atoms, where their signs can mislead. Hirshfeld's are on another scale, and are usually several times smaller. ", "in_order": [{"state": "the surface before the step", "is": "a minimum", "lengths_Å": {"Ge72–Ge46": 2.44}, "bonded_neighbours_Å": {"Ge46": "Ge72 2.44, Ge40 2.44, Ge39 2.45, Ge37 2.45", "Ge72": "Cl73 2.16, Cl74 2.16, Cl75 2.16, Ge46 2.44"}, "hirshfeld_charges_e": {"Ge46": 0.01, "Ge72": 0.29}, "gap_eV": {"r²SCAN+rVV10": 1.49, "HSE06-D3(BJ)": 1.82}, "band_edges_from_the_vacuum_eV": {"r²SCAN+rVV10": {"highest_filled": -5.34, "lowest_empty": -3.85}, "HSE06-D3(BJ)": {"highest_filled": -5.52, "lowest_empty": -3.7}}, "dipole_e_Å": -0.45}, {"state": "the arriving gas", "is": "a molecule of H₂O", "lengths_Å": {"O76–H77": 0.96}, "stiff_vibrations_per_cm": [1629, 3778, 3882], "bonded_neighbours_Å": {"O76": "H77 0.96, H78 0.96", "H77": "O76 0.96"}, "hirshfeld_charges_e": {"O76": -0.31, "H77": 0.15}, "homo_lumo_gap_eV": {"r²SCAN+rVV10": 7.19, "HSE06-D3(BJ)": 7.95}}, {"state": "the adsorbed complex", "is": "a minimum off the path, the lowest that was found with the gas whole, which may lie at another site", "energy_eV": -0.28, "lengths_Å": {"O76–H77": 0.96, "H78–Cl74": 2.55, "O76–H65": 2.55}, "stiff_vibrations_per_cm": [1633, 3715, 3831], "bonded_neighbours_Å": {"H65": "Ge48 1.54", "Cl74": "Ge72 2.18", "O76": "H77 0.96, H78 0.97", "H77": "O76 0.96", "H78": "O76 0.97"}, "hirshfeld_charges_e": {"H65": -0.06, "Cl74": -0.1, "O76": -0.29, "H77": 0.15, "H78": 0.11}, "gap_eV": {"r²SCAN+rVV10": 1.49, "HSE06-D3(BJ)": 1.82}, "dipole_e_Å": -0.33}, {"state": "the path's start", "is": "a minimum", "energy_eV": -0.24, "lengths_Å": {"Ge72–O76": 4.15, "Ge46–H77": 5.5, "O76–H77": 0.96, "Ge72–Ge46": 2.47}}, {"state": "the saddle", "is": "a saddle", "energy_eV": 2.0, "lengths_Å": {"Ge72–O76": 1.91, "Ge46–H77": 1.95, "O76–H77": 1.11, "Ge72–Ge46": 3.45}, "angles_deg": {"H77–O76–Ge72": 92, "Ge46–Ge72–O76": 62, "O76–H77–Ge46": 168, "Ge72–Ge46–H77": 38}, "imaginary_wavenumber_per_cm": 543, "stiff_vibrations_per_cm": [1577, 3494], "bonded_neighbours_Å": {"Ge46": "H77 1.95, Ge39 2.45, Ge40 2.46, Ge37 2.46", "Ge72": "O76 1.91, Cl73 2.12, Cl75 2.13, Cl74 2.14", "O76": "H78 0.98, H77 1.11, Ge72 1.91", "H77": "O76 1.11, Ge46 1.95"}, "hirshfeld_charges_e": {"Ge46": -0.07, "Ge72": 0.45, "O76": -0.16, "H77": 0.06}, "gap_eV": {"r²SCAN+rVV10": 0.54, "HSE06-D3(BJ)": 0.98}, "dipole_e_Å": 0.19}, {"state": "the path's end", "is": "a minimum", "energy_eV": 0.39, "lengths_Å": {"Ge72–O76": 1.75, "Ge46–H77": 1.54, "O76–H77": 2.97, "Ge72–Ge46": 4.43}, "stiff_vibrations_per_cm": [2086, 3588], "bonded_neighbours_Å": {"Ge46": "H77 1.54, Ge39 2.43, Ge37 2.44, Ge40 2.44", "Ge72": "O76 1.75, Cl73 2.11, Cl74 2.12, Cl75 2.13", "O76": "H78 0.97, Ge72 1.75", "H77": "Ge46 1.54"}, "hirshfeld_charges_e": {"Ge46": 0.05, "Ge72": 0.47, "O76": -0.28, "H77": -0.07}, "gap_eV": {"r²SCAN+rVV10": 1.49, "HSE06-D3(BJ)": 1.82}, "dipole_e_Å": -0.16}, {"state": "the surface after the step", "is": "a minimum", "lengths_Å": {"Ge46–H77": 1.54}, "stiff_vibrations_per_cm": [2037], "bonded_neighbours_Å": {"Ge46": "H77 1.54, Ge39 2.44, Ge40 2.44, Ge37 2.44", "H77": "Ge46 1.54"}, "hirshfeld_charges_e": {"Ge46": 0.05, "H77": -0.06}, "gap_eV": {"r²SCAN+rVV10": 1.49, "HSE06-D3(BJ)": 1.82}, "band_edges_from_the_vacuum_eV": {"r²SCAN+rVV10": {"highest_filled": -4.69, "lowest_empty": -3.2}, "HSE06-D3(BJ)": {"highest_filled": -4.87, "lowest_empty": -3.05}}, "dipole_e_Å": 0.0}, {"state": "the leaving gas", "is": "a molecule of GeHOCl₃", "lengths_Å": {"Ge72–O76": 1.75}, "stiff_vibrations_per_cm": [3784], "bonded_neighbours_Å": {"Ge72": "O76 1.75, Cl73 2.11, Cl74 2.12, Cl75 2.12", "O76": "H78 0.96, Ge72 1.75"}, "hirshfeld_charges_e": {"Ge72": 0.46, "O76": -0.3}, "homo_lumo_gap_eV": {"r²SCAN+rVV10": 5.65, "HSE06-D3(BJ)": 6.72}}]}, "structures": {"about": "Positions in Å of the reacting groups and the atoms that hold them, with the vacuum along +z. The minima and saddles are r²SCAN+rVV10's. The slab is periodic in its plane, so two bonded atoms may be printed a cell apart.", "the path's start": "Ge37 1.98 8.09 14.09; Ge39 4.01 4.57 14.07; Ge40 6.05 8.10 14.07; Ge46 4.02 6.91 14.77; Ge72 4.02 6.88 17.23; Cl73 4.00 4.91 18.12; Cl74 5.77 7.82 18.14; Cl75 2.34 7.91 18.13; O76 7.66 4.94 17.74; H77 7.30 4.21 18.26; H78 7.17 5.72 18.05", "the saddle": "Ge37 2.03 8.07 14.14; Ge39 3.99 4.67 14.04; Ge40 5.94 8.07 14.04; Ge46 4.01 6.91 15.03; Ge72 4.06 7.08 18.47; Cl73 2.29 5.91 18.37; Cl74 4.81 6.90 20.46; Cl75 3.89 9.18 18.13; O76 5.51 6.20 17.58; H77 5.07 6.41 16.58; H78 6.40 6.59 17.66", "the path's end": "Ge37 2.00 8.08 14.04; Ge39 4.01 4.61 14.07; Ge40 5.99 8.09 14.08; Ge46 3.99 6.92 14.83; Ge72 5.37 6.40 19.01; Cl73 3.45 5.52 19.05; Cl74 6.32 6.09 20.87; Cl75 5.25 8.49 18.66; O76 6.23 5.61 17.71; H77 3.94 6.93 16.37; H78 6.96 6.15 17.37"}, "run_times": ["relaxations with the learned potential PET-MAD and D3(BJ) (75 atoms): 49 s on 8 vCPUs (AMD EPYC).", "search for the step's paths with the learned potential PET-MAD and D3(BJ) (78 atoms): 1,463 s on 16 vCPUs (Intel Xeon).", "starts for a second search with the learned potential PET-MAD and D3(BJ) (78 atoms): 237 s on 8 vCPUs (AMD EPYC).", "searches for saddles and their ends with a learned potential, and not DFT (78 atoms): 50 s on one shared H100.", "single points on a second search's paths with the learned potential PET-MAD and D3(BJ) (78 atoms): 97 s on 4 vCPUs (AMD EPYC).", "search for the lowest product with the learned potential PET-MAD and D3(BJ) (78 atoms): 90 s on 16 vCPUs (Intel Xeon).", "first guesses at the step's saddles with the learned potential PET-MAD and D3(BJ) (78 atoms): 199 s on 16 vCPUs (AMD EPYC).", "relaxations with a learned potential, and not DFT (72 atoms): 7 s on one shared H100.", "checks of the proposed structures with the learned potential PET-MAD and D3(BJ) (78 atoms): 37 s on 8 vCPUs (AMD EPYC).", "single points of a molecule or a capped cluster in HSE06-D3(BJ), ωB97M-V, r²SCAN+rVV10, in a triple-zeta basis, in PySCF, 4 runs (17 to 20 atoms): 170 to 247 s each on 16 vCPUs (AMD EPYC, Intel Xeon).", "single points of a molecule or a capped cluster in HSE06-D3(BJ), ωB97M-V, r²SCAN+rVV10, in a triple-zeta basis, in PySCF, 3 runs (3 to 14 atoms): 12 to 108 s each on 8 vCPUs (AMD EPYC, Intel Xeon)."]}